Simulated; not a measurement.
{"formula": "LaCuZn", "space_group": "P-6m2", "property": "optical response and colour of a metal", "method": {"name": "r²SCAN", "program": "dft", "known_error": "In our tests on 21 metals, its reflectance near 633 nm missed the measured one by 4 percentage points in the median, but by 19 to 28 in copper, TiN and AuAl₂, and in an earlier test by 38 in VN."}, "notes": ["The spectrum is that of independent particles, without local fields or spin–orbit coupling. The free electrons' damping isn't calculated, but taken as 0.1 eV. The transitions between bands are smeared by 0.1 eV, and their lifetimes, which would smooth peaks and dips, are left out.", "A reflectance is a flat surface's at normal incidence, and the colour is that of its mirror reflection in daylight. They and ε are means over polarisations. The film is free-standing and has that mean ε, and the sunlight is AM1.5G. The sphere is far smaller than the wavelength, and a value for a range is a mean over photon energy. The dip is the lowest clear local minimum from 390 to 750 nm, and its place is only rough.", "r²SCAN puts the filled d bands of Cu too high, so any transitions from them begin too low, in a true metal by some tenths of an eV. r²SCAN misplaces the f levels of La, so the transitions from or to them are unreliable.", "The lowest plasmon is taken as the first energy at which ε₁ rises through zero with an ε₂ under 2, or under 5 if that zero is sharp. The strongest peak of energy loss can lie far higher. Over 8 eV ε₁ often grazes zero, so the plasmon can be many eV wide, and another zero could have counted. Its energy hasn't been tested against measurement."], "structure": {"cell": {"a": 4.461, "c": 3.764}, "sites": [["La", "1a", 0, 0, 0], ["Cu", "1d", "1/3", "2/3", 0.5], ["Zn", "1f", "2/3", "1/3", 0.5]], "relaxed_in": "r²SCAN", "starting_structure": "a calculated one from the Alexandria database"}, "values": {"unscreened_plasma_energy_of_free_electrons_eV": 4.76, "least_unscreened_plasma_energy_over_polarisations_eV": 3.88, "polarisation_of_plasmon_and_onset": "across c", "lowest_plasmon_eV": 12.0, "interband_onset_eV": null, "reflectance_percent": {"450 nm": 47, "550 nm": 66, "633 nm": 72, "650 nm": 74}, "permittivity_at_633_nm": {"ε1": -12, "ε2": 10}, "dip_in_reflectance": {"wavelength_nm": 400, "reflectance_percent": 43}, "interband_ε2": {"0.5 eV": 83, "0.75 eV": 56, "1 eV": 48, "1.25 eV": 36, "1.5 eV": 26, "2 eV": 9.9, "3 eV": 7.7, "5 eV": 5.9}, "plasmonic_quality_−ε1/ε2_at_633_nm": 1.2, "colour_CIELAB": {"L*": 85, "a*": -2, "b*": 16, "C*": 16}, "sunlight_absorbed_by_an_opaque_piece_percent": 30, "daylight_through_a_10_nm_film_percent": 40, "width_of_hyperbolic_range_eV": 0.0, "absorption_of_a_small_sphere_in_water_um2_per_um3": {"400 to 700 nm": 29, "700 to 1350 nm": 3.3}, "mean_interband_ε2_from_800_to_2500_nm": 47}, "ground_state": {"method": "r²SCAN", "program": "dft", "energy_above_hull_meV_per_atom": 20, "magnetic_order": "none"}, "notes_on_the_results": {"notes": ["The free electrons' plasma energy is 4.76 eV (5.1 across c and 3.9 along c). The plasmon is given for light polarised across c, where the crystal conducts best. That polarisation's ε₁ first rises through zero at 4.18 eV, but with an ε₂ of 3.5 that is too damped to count as a plasmon. With such a loss a zero counts only if its width is under a fifth of its energy, and this one's width is 0.97 eV. The lowest zero that is sharp, or has little loss, is the plasmon at 12.00 eV.", "Up to 8 eV, the mean ε₂ of the transitions between bands has local peaks of 8.9 at 3.3 eV and 6.4 at 5.2 eV. For light polarised across c, the ε₂ of the transitions between bands is already over 1 at 0.3 eV, the lowest energy that is looked at, so no onset is given. A clear window, in which it stays under 1 just above the plasmon, is looked for only where the plasmon lies under 5 eV.", "Between 0.5 and 5 eV, a small sphere of it in water absorbs with its most prominent peak at 3.94 eV, where its cross-section for each volume is 78 μm² per μm³ and ε is −1.7 + 4.0i for the polarisation that absorbs most. The sphere's plasmon needs ε₁ near −3.5 and a small ε₂.", "From 4.19 eV to 4.90 eV, ε₁ is negative for one polarisation and positive for another, and that is the widest of several such stretches. But to count as hyperbolic it has to be larger in size than ε₂ in both, and no such range is 0.05 eV wide. Within that stretch it comes nearest at 4.52 eV, where ε is 2.4 + 4.9i across c and −2.7 + 3.5i along c.", "The remaining notes are on the crystal's structure and ground state.", "Another structure of this formula, one from Alexandria in space group Pnma, lies 13 meV per atom below the crystal."]}, "run_times": {"this_property": ["r²SCAN single point with independent-particle optics (3 atoms, 1,200 k-points, 54 bands, k·p interpolation between the k-points): 20 s on 4 vCPUs (AMD EPYC)."]}}